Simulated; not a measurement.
{"material": "amorphous Ge₂₉Sb₂₀Te₅₁", "family": "infrared chalcogenide glasses", "design": {"base": "Te", "second": "Ge", "second_percent": 29, "third": "Sb", "third_percent": 20, "fourth": null, "fourth_percent": 0}, "nominal_atomic_percent": {"Ge": 29.0, "Sb": 20.0, "Te": 51.0}, "method": "One cell of this glass, which learned potentials quenched from the melt and DFT then relaxed. One cell's values scatter about the glass's. The melts were cooled under a load, which was chosen to bring six trial glasses near their measured densities. So fast a quench leaves more disorder than a real glass has, and the composition may really crystallise or unmix. VASP then calculated the cells in r²SCAN+rVV10 at one k-point, without spin. A cell counts as relaxed if no force is over 0.15 eV/Å. A learned potential proposes how the ions follow a strain or a field, and directions in which it slides are pinned. That can leave one cell's modulus a fifth too high. The moduli are Voigt's averages, an upper bound. Neighbours are counted within 0.4 Å of the sum of their covalent radii but not across four-membered rings, and their means are over the atoms. The mean bond length averages each kind of bond's median. The formation energy is from the elements' crystals and molecules, whose runs had their own cutoff and k-meshes, with no correction. The electrons' responses are plain r²SCAN's. The spectrum is of independent electrons on a finer mesh, with the empty bands raised by HSE06's shift. Tauc's line is fitted where α is 100,000 to 400,000 per cm. The index is at 1550 nm, from that spectrum alone. The index leaves out the defects' absorption, below the Tauc gap or under 0.25 eV in r²SCAN. A nearly gapless cell's index can be a fifth from the others'.", "check_against_measurements": {"summary": "Against measurements on chalcogenide films and glasses, this method's mean error, and its root-mean-square error in a change, were: density 3% low and 4% (32 cases, and 1 with no value); Young's modulus 14% low and 20% (32 cases); index 7% high and 11% (18 cases); dielectric constant κ 4% high and 24% (8 cases, and 2 with no value); Tauc gap 22% low and 29% (27 cases). Over amorphous materials of all sorts, they were 1% high and 2% for 50 bond lengths, and 1% high and 13% for 53 coordination numbers. Between like materials the Tauc gap did no better than predicting no change. There were too few cases to judge dielectric constant κ. No formation energy or thermal conductivity was compared.", "properties": {"density": {"bar": "met", "least_change_taken_as_resolved": "10%"}, "Young's modulus": {"bar": "missed, with an error in a change of 20%, against a bar of 13% and 44% for predicting no change", "least_change_taken_as_resolved": "22%"}, "refractive index": {"bar": "missed, with an error in a change of 11%, against a bar of 3.5% and 22% for predicting no change", "least_change_taken_as_resolved": "13%"}, "mean bond length": {"bar": "missed, with an error in a change of 2.7% among films, against a bar of 2% and 22% for predicting no change", "least_change_taken_as_resolved": "4%"}, "mean coordination number": {"bar": "missed, with an error in a change of 13% (15% among films), against a bar of 10% and 69% for predicting no change", "least_change_taken_as_resolved": "17%"}}, "failed": {"Tauc gap, between like materials": "an error in a change of 29%, against a bar of 9% and 24% for predicting no change"}}, "atoms_in_the_cell": {"Ge": 29, "Sb": 20, "Te": 51}, "density_g_per_cm3": 5.666, "youngs_modulus_gpa": 24.561, "mean_coordination": 2.8, "mean_bond_length_angstrom": 2.761, "formation_energy_ev_per_atom": 0.05, "refractive_index": 5.036, "tauc_gap_ev": 0.497, "bulk_modulus_gpa": 19.125, "shear_modulus_gpa": 9.55, "hse06_gap_between_levels_at_gamma_ev": 0.77, "failures": ["It gave no response to a field. Its Born charges missed their sum rule by over 0.1 e an atom, as a stalled run's can, and it is left out."], "structure_from_the_learned_potential": {"cubic_cell_side_angstrom": 14.586, "positions_angstrom": {"Ge": [[0.693, 12.433, 10.905], [1.959, 12.965, 8.777], [12.733, 4.53, 7.372], [1.569, 9.354, 13.106], [1.129, 12.902, 6.485], [6.197, 12.327, 13.306], [12.241, 8.079, 5.499], [5.444, 9.971, 13.93], [2.444, 13.596, 13.257], [8.033, 14.417, 4.888], [0.699, 10.128, 3.316], [6.418, 4.849, 10.255], [12.35, 11.327, 8.915], [10.949, 6.825, 0.674], [13.865, 14.189, 3.316], [14.364, 4.578, 13.423], [10.107, 13.433, 12.134], [3.087, 13.424, 5.124], [8.936, 10.686, 8.051], [9.662, 7.469, 10.255], [5.469, 8.556, 3.055], [6.033, 2.844, 2.507], [10.89, 11.418, 11.013], [2.556, 6.813, 11.617], [2.554, 11.422, 1.755], [5.134, 4.924, 13.597], [1.332, 1.092, 14.458], [2.71, 2.931, 0.813], [9.448, 9.851, 0.21]], "Sb": [[13.601, 14.418, 6.084], [8.678, 12.894, 14.371], [3.43, 3.033, 3.39], [3.33, 9.566, 6.322], [5.04, 9.351, 10.096], [9.799, 1.784, 4.426], [7.145, 1.563, 11.751], [1.164, 6.263, 5.466], [8.664, 6.127, 3.547], [3.717, 5.906, 3.361], [5.13, 5.853, 5.923], [12.708, 8.064, 11.723], [9.087, 4.393, 7.582], [12.681, 1.739, 11.223], [11.662, 12.281, 5.376], [4.61, 0.778, 6.122], [6.903, 10.995, 6.262], [1.347, 2.308, 6.304], [11.215, 1.597, 0.451], [11.001, 14.121, 3.141]], "Te": [[3.126, 7.615, 9.016], [0.673, 11.763, 14.258], [3.934, 4.45, 11.114], [9.053, 7.483, 13.602], [14.232, 7.643, 3.304], [2.995, 4.422, 7.336], [13.904, 7.095, 7.511], [6.934, 14.1, 7.267], [6.069, 6.196, 1.743], [10.487, 8.678, 2.466], [8.486, 10.355, 10.645], [8.244, 1.123, 14.496], [3.328, 9.005, 0.655], [12.363, 14.225, 13.267], [2.07, 14.324, 2.928], [5.736, 13.49, 11.063], [6.928, 10.214, 1.53], [6.036, 0.211, 3.292], [13.411, 7.235, 14.387], [13.436, 13.89, 9.363], [10.111, 13.011, 7.828], [10.75, 8.778, 8.037], [5.021, 2.283, 14.368], [10.242, 4.501, 1.67], [10.786, 2.033, 7.031], [10.904, 5.702, 5.348], [6.805, 2.743, 8.799], [4.16, 11.598, 8.095], [2.296, 5.395, 0.024], [0.552, 10.379, 6.071], [14.507, 9.914, 10.088], [7.837, 4.463, 12.403], [7.094, 3.982, 5.05], [13.972, 1.781, 1.54], [7.19, 8.284, 5.214], [13.165, 11.61, 2.646], [14.571, 3.042, 8.677], [14.323, 4.026, 4.597], [4.298, 11.29, 4.162], [11.916, 10.457, 13.203], [5.925, 7.862, 12.464], [11.483, 3.686, 13.08], [9.546, 0.785, 10.493], [0.099, 5.816, 10.994], [3.132, 0.723, 8.709], [11.068, 4.875, 9.647], [4.461, 13.256, 0.486], [7.283, 6.859, 8.833], [3.296, 10.896, 11.771], [8.664, 11.931, 4.186], [0.856, 2.185, 12.099]]}}, "structure_relaxed_by_dft": {"cubic_cell_side_angstrom": 14.794, "positions_angstrom": {"Ge": [[0.581, 12.66, 11.039], [1.947, 12.964, 8.866], [12.793, 4.564, 7.324], [1.753, 9.516, 13.278], [1.147, 13.004, 6.543], [6.296, 12.614, 13.565], [12.393, 8.215, 5.65], [5.556, 10.209, 14.117], [2.537, 13.764, 13.327], [8.069, 14.459, 5.081], [0.727, 10.164, 3.376], [6.454, 4.924, 10.466], [12.479, 11.529, 9.04], [11.586, 7.188, 0.482], [13.971, 14.388, 3.418], [14.672, 4.754, 13.571], [10.228, 13.701, 12.302], [3.133, 13.537, 5.169], [9.097, 10.823, 8.146], [9.664, 7.625, 10.371], [5.626, 8.636, 3.168], [5.599, 2.405, 3.012], [11.015, 11.664, 11.153], [2.612, 6.948, 11.759], [2.501, 11.644, 1.688], [5.187, 5.277, 13.873], [1.419, 1.058, 14.545], [2.818, 2.91, 0.812], [9.497, 10.019, 0.043]], "Sb": [[13.82, 14.52, 6.239], [8.802, 13.204, 14.564], [3.018, 2.998, 3.513], [3.271, 9.645, 6.363], [5.202, 9.413, 10.234], [9.787, 1.636, 4.464], [7.275, 1.71, 11.991], [1.018, 6.295, 5.515], [9.369, 6.747, 3.145], [3.69, 5.851, 3.442], [5.114, 5.52, 5.958], [12.994, 8.362, 11.854], [9.051, 4.388, 7.651], [12.784, 1.805, 11.38], [11.802, 12.46, 5.442], [4.531, 0.674, 6.418], [7.046, 10.851, 6.357], [1.166, 2.291, 6.455], [11.502, 1.919, 0.426], [11.139, 14.245, 3.206]], "Te": [[3.224, 7.707, 9.197], [0.712, 11.909, 14.295], [4.025, 4.488, 11.405], [9.391, 7.474, 13.914], [14.272, 7.71, 3.396], [2.919, 4.406, 7.442], [14.042, 7.132, 7.6], [6.859, 14.151, 7.393], [6.098, 6.242, 1.997], [10.914, 9.087, 2.287], [8.594, 10.606, 10.756], [8.516, 1.22, 14.654], [3.433, 9.236, 0.657], [12.484, 14.558, 13.483], [2.078, 14.596, 3.055], [5.664, 13.769, 11.377], [7.076, 10.26, 1.544], [6.316, 14.654, 3.145], [14.022, 7.729, 14.453], [13.57, 14.063, 9.515], [10.246, 13.174, 7.897], [10.889, 8.904, 8.218], [5.378, 2.655, 0.236], [11.45, 5.015, 1.878], [10.844, 2.131, 7.019], [10.902, 5.938, 5.408], [6.865, 2.817, 8.998], [4.154, 11.62, 8.191], [2.373, 5.382, 0.053], [0.54, 10.468, 6.158], [14.692, 10.059, 10.258], [7.954, 4.493, 12.558], [7.002, 3.63, 4.964], [14.303, 1.7, 1.564], [7.485, 8.252, 5.199], [13.443, 11.788, 2.714], [14.559, 3.115, 8.766], [14.38, 4.004, 4.706], [4.255, 11.333, 4.229], [12.038, 10.711, 13.348], [6.226, 8.112, 12.668], [11.678, 3.813, 13.164], [9.632, 0.849, 10.664], [0.162, 5.974, 11.14], [3.054, 0.6, 8.854], [11.009, 5.012, 9.625], [4.419, 13.446, 0.495], [7.312, 6.933, 8.998], [3.48, 11.028, 11.872], [8.744, 11.979, 4.37], [0.769, 2.289, 12.266]]}}, "run_times": ["melt and quench on a learned NEP in LAMMPS, and an anneal on PET-MAD-S 1.6, 6 runs (100 atoms): 747 to 1,086 s each on 4 vCPUs (Intel Xeon).", "r²SCAN+rVV10 relaxation in VASP, 5 runs (100 atoms): 525 to 1,167 s each on 16 vCPUs (AMD EPYC).", "r²SCAN response to a field in VASP, 2 runs (100 atoms): 7,409 to 8,590 s each on 16 vCPUs (AMD EPYC).", "r²SCAN+rVV10 force constants in VASP (100 atoms): 563 s on 16 vCPUs (Intel Xeon).", "r²SCAN+rVV10 elastic constants in VASP, 5 runs (100 atoms): 952 to 1,470 s each on 16 vCPUs (AMD EPYC, Intel Xeon).", "HSE06 levels in VASP, 3 runs (100 atoms): 236 to 276 s each on 16 vCPUs (AMD EPYC, Intel Xeon).", "r²SCAN optical spectrum in VASP, 3 runs (100 atoms): 386 to 801 s each on 16 vCPUs (AMD EPYC, Intel Xeon).", "r²SCAN response to a field in VASP, with no result: 125 s on 16 vCPUs (AMD EPYC)."]}